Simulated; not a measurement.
{"formula": "AlCr3VS8", "space_group": "R3m", "property": "refractive index and optical absorption", "method": {"name": "r²SCAN by independent particles, moved to HSE06's gap, without excitons, local fields, phonons or spin–orbit coupling", "program": "dft", "known_error": "We have no test on magnets, and in our tests on 54 other crystals with direct gaps over 1.2 eV, it missed the refractive index measured below the gap by 3% on average."}, "notes": ["HSE06 can open a false gap in a magnetic chalcogenide, pnictide or intermetallic compound of V, Cr, Fe, Co or Ni that is really a metal, or make a real gap far too wide: in one of our tests three times the measured one.", "The onsets share the error of HSE06's gap. In our tests on 44 magnetic insulators of 3d metals, HSE06 missed the measured gap, mostly an edge of absorption, by 0.7 eV on average, and was usually too wide.", "The remaining notes are on the crystal's structure and ground state.", "r²SCAN can choose the wrong magnetic order, or give one to a crystal that really has none."], "caution": "Some of these results are doubtful; see the notes after them.", "structure": {"cell": {"a": 6.978, "c": 16.875}, "sites": [["Al", "3a", 0, 0, 0], ["Cr", "9b", 0.1568, 0.8432, 0.4587], ["V", "3a", 0, 0, 0.6041], ["S", "3a", 0, 0, 0.3776], ["S", "3a", 0, 0, 0.8659], ["S", "9b", 0.1547, 0.8453, 0.7087], ["S", "9b", 0.1701, 0.8299, 0.2054]], "relaxed_in": "r²SCAN", "starting_structure": "a calculated one, made by putting other elements into a structure from the Materials Project or the Crystallography Open Database and relaxing it with the learned potential PET-OMat"}, "values": {"refractive_index_at_long_wavelengths": 2.92, "electronic_permittivity": 8.55, "refractive_index_at_589_nm": 3.22, "refractive_index_at_589_nm_by_polarisation": {"across c": 3.22, "along c": 3.23}, "birefringence_at_long_wavelengths": 0.097, "birefringence_at_589_nm": 0.223, "abbe_number": null, "onset_of_direct_absorption_at_1_per_μm_eV": 1.47, "onset_above_band_gap_eV": 0.0, "onset_of_direct_absorption_at_10_per_μm_eV": 1.68, "direct_absorption_at_589_nm_per_μm": 4.5, "efficiency_of_an_ideal_solar_cell_0.5_μm_thick_by_direct_absorption_percent": 31.9}, "ground_state": {"method": "r²SCAN", "program": "dft", "energy_above_hull_meV_per_atom": 6, "magnetic_order": "antiferromagnetic"}, "notes_on_the_results": {"notes": ["Every transition is moved up by 0.96 eV, which makes the least direct gap 1.47 eV, as in HSE06. That is also its band gap.", "The transition across r²SCAN's least direct gap is weak: its Kane energy 2|p|²/m is 0.07 eV, as a mean over polarisations (0.11 across c and 0.00 along c). The first transition at that point whose mean Kane energy is 1 eV or more lies 2.29 eV higher.", "Some polarisation reaches 1 per μm at 1.47 eV, and at 1.76 eV all of them do, a spread of 0.28 eV. By axis, it is first reached at 1.47 eV across c and 1.52 eV along c.", "Up to 8 eV, the mean ε₂, smoothed, has peaks of 2.4 at 1.7 eV and 10 at 4.8 eV.", "Light of 589 nm lies above the direct gap, so the index there is the real part of a complex one, which we haven't tested and which can change fast with the wavelength. The mean index rises by 0.3819 from 656 to 486 nm, for an Abbe number of 5.8, which doesn't count, since the crystal absorbs at or near those wavelengths.", "Sunlight (AM1.5G) offers 29.9 mA/cm² above the band gap of 1.47 eV, of which a film 500 nm thick on a mirror, with no reflection at its front, absorbs 29.5. With only the radiative loss of a perfect absorber with that gap, a film's efficiency would be 31.9%. That is as uncertain as the absorption near the edge.", "The shift exceeds the gap that it corrects, so the strength of the absorption near the edge is uncertain. Where that absorption is strong, the index is uncertain too, even at long wavelengths. In a magnet one shift for all transitions is crude, and those within an ion's own shell, which colour many such crystals, are missing. Its magnetic order, with its orbitals, has less symmetry than the given structure, and so adds to any difference between polarisations. Domains, or warmth, would average that part out.", "The order of its spins splits polarisations that the given structure makes alike, so the spread of the onsets is unsure, and the birefringence may owe something to that order.", "The remaining notes are on the crystal's structure and ground state.", "In its magnetic order, a distortion strains the crystal by up to 0.5% and shifts atoms by up to 0.03 Å, which is averaged out in the structure that is given.", "Without a U, the gap in r²SCAN of a compound with moments on an open d shell can be several times too narrow."]}, "run_times": {"this_property": ["HSE06 single point with band energies (26 atoms, 18 k-points, bands at 4 k-points, spin-polarised): 2.2 min on 16 vCPUs (AMD EPYC).", "r²SCAN single point with independent-particle optics, 2 runs (26 atoms, 108 k-points, spin-polarised): 2.6 min (1 k-point for the optics, 76 empty bands) and 50 min (134 empty bands) on 16 vCPUs (AMD EPYC).", "Together these used 15 vCPU-hours."]}}